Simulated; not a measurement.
{"formula": "K3ErSb2O6", "space_group": "P-3m1", "property": "orbital make-up of the electronic states", "method": {"name": "r²SCAN, with Löwdin's projections of the states", "program": "our DFT code", "known_error": "In our tests on 61 crystals, our DFT code and VASP agreed within 0.05 eV on a centre and 1 point on a share nine times in ten, but another choice of orbitals often changes a share by 10 to 60% of itself, and typically moves a centre by 0.1 eV, or by 0.3 for an early metal's d and 0.7 for a metal's p."}, "notes": ["Our DFT code projects the states on free atoms' orbitals, made orthogonal by Löwdin's method, and our own script averages over energy, so counts and shares are approximate.", "A shell's centre is the mean energy of the middle 80% of its filled states, over all its element's atoms, and its marks are the means around their 10% and 90% points. Its count includes its share of the bonds, so a formally empty shell has one too.", "What a shell has below the lowest energy that is counted, as in the 2s bands of N, O and F, is left out, so its count can be short.", "Energies are from the valence-band top, and states are counted down to −12 eV, or −17 for K 3p and Sb 5s. A shell may have gaps between its marks, so its centre is a mean and needn't be a level. Weight in a distant band can pull a mark far out, and the centre too.", "The shares of the highest filled and the lowest empty state are means over any states that are degenerate with them. Those within 0.3 eV can differ, since a flatter band nearby can outweigh that state.", "The rest of the states lies in shells that aren't named, such as most elements' outer s, or in no orbital, as between the atoms. Most metals' empty p shells aren't projected on, so their neighbours' counts and shares take in part of that weight.", "The d shell of Er is wide enough to take in part of the neighbours' states, so its weight in the filled states can be too high.", "These states are calculated without spin–orbit coupling, which would split Sb 5p.", "The remaining notes are on the crystal's structure and ground state.", "Er is calculated as trivalent, with its 4f electrons held in the core, so their moment and levels are left out. Its PAW file is pslibrary's, regenerated with an added f projector that was set by agreement with VASP.", "The gap in r²SCAN is usually too narrow, but the 4f levels that are left out, above all Pr's and Tb's, can really lie inside a wide gap, and make the real one narrower still.", "The ground state's values with spin–orbit coupling are our DFT code's without it, plus the changes that VASP finds in r²SCAN, since our DFT code can't add it with our PAW files that hold 4f electrons in the core."], "values": {"filled_shells": {"K 3p": {"electrons_per_atom": 6.0, "centre_eV": -12.39, "lower_mark_eV": -12.6, "upper_mark_eV": -12.3}, "Er 5d": {"electrons_per_atom": 1.3, "centre_eV": -2.7, "lower_mark_eV": -4.8, "upper_mark_eV": -1.1}, "Sb 5s": {"electrons_per_atom": 1.3, "centre_eV": -6.38, "lower_mark_eV": -7.8, "upper_mark_eV": -0.6}, "Sb 5p": {"electrons_per_atom": 1.8, "centre_eV": -3.09, "lower_mark_eV": -4.2, "upper_mark_eV": -0.7}, "O 2p": {"electrons_per_atom": 5.1, "centre_eV": -2.08, "lower_mark_eV": -4.5, "upper_mark_eV": -0.8}}, "shares_within_0.3_eV_of_the_valence_band_top_percent": {"O 2p": 61, "Sb 5p": 17, "Sb 5s": 15, "Er 5d": 1, "the rest": 5}, "shares_within_0.3_eV_of_the_conduction_band_bottom_percent": {"Sb 5p": 46, "O 2p": 17, "Er 5d": 2, "Sb 5s": 1, "the rest": 34}, "shares_of_the_highest_filled_state_percent": {"O 2p": 55, "Sb 5p": 21, "Sb 5s": 18, "the rest": 5}, "shares_of_the_lowest_empty_state_percent": {"Sb 5p": 44, "O 2p": 15, "Er 5d": 2, "the rest": 38}}, "structure": {"cell": {"a": 6.013, "c": 7.076}, "sites": [["K", "1a", 0, 0, 0], ["K", "2d", "1/3", "2/3", 0.3541], ["Er", "1b", 0, 0, 0.5], ["Sb", "2d", "1/3", "2/3", 0.8217], ["O", "6i", 0.1717, 0.8283, 0.6881]], "relaxed_in": "r²SCAN", "starting_structure": "a calculated one from the Alexandria database"}, "ground_state": {"method": "r²SCAN", "program": "our DFT code", "energy_above_hull_meV_per_atom": 0, "magnetic_order_without_4f_moments": "none"}, "notes_on_the_results": {"notes": ["The highest energy at which K 3p holds most of the states is −12.24 eV, and the next band begins 4.20 eV above that."]}, "run_times": {"this_property": ["Our DFT code, r²SCAN single point with density of states (12 atoms, 100 k-points, 968-point k-mesh for the density of states): 14 s on 16 vCPUs (Intel Xeon)."]}}